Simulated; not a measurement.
{"formula": "CsRbSiSeS2", "space_group": "C2/m", "property": "spin–orbit splittings at the band edges", "method": {"name": "r²SCAN with spin–orbit coupling", "program": "dft", "known_error": "In our tests on 11 semiconductors with no atom heavier than tellurium, r²SCAN's split-off energies were typically 5% under the measured ones (in Carrier and Wei, arXiv:cond-mat/0403409), while its gaps are usually too narrow, and its spin splittings have had only one test against measurement (Sakano et al., arXiv:1205.3005)."}, "notes": ["The bands, and so the gap, were made self-consistent with spin–orbit coupling, with no atom moved.", "The crystal has an inversion, which with time reversal keeps every level twofold, so no band's spins are split.", "Coordinates of k are in the reciprocal axes of the conventional cell.", "The remaining notes are on the crystal's structure and ground state.", "The gap in r²SCAN+rVV10 is typically 20 to 30% too narrow, by our tests."], "structure": {"cell": {"a": 13.646, "b": 7.028, "c": 9.939, "beta": 126.74}, "sites": [["Cs", "4i", 0.2111, 0, 0.8257], ["Rb", "4i", 0.425, 0, 0.6424], ["Si", "4i", 0.116, 0, 0.1774], ["Se", "4i", 0.1119, 0, 0.3971], ["S", "4g", 0, 0.23, 0], ["S", "4i", 0.2884, 0, 0.2322]], "relaxed_in": "r²SCAN+rVV10", "starting_structure": "a calculated one from the Open Quantum Materials Database"}, "values": {"r²SCAN_gap_without_the_coupling_eV": 3.03, "r²SCAN_gap_with_the_coupling_eV": 3.01, "valence_top_at": "zone-boundary point k = (1, 0, 0)", "conduction_bottom_at": "near k = (0.98, 0.01, −0.49)", "valence_spin_splitting_meV": 0, "valence_spin_splitting_coefficient_α_eV_Å": 0, "conduction_spin_splitting_meV": 0, "conduction_spin_splitting_coefficient_α_eV_Å": 0}, "ground_state": {"method": "r²SCAN+rVV10", "program": "dft", "energy_above_hull_meV_per_atom": 0, "magnetic_order": "none"}, "notes_on_the_results": {"notes": ["Without the coupling, neither edge is a threefold level that lies clear of the other bands, so no split-off energy is given."]}, "run_times": {"this_property": ["r²SCAN single point, 2 runs (12 atoms): 7 s (30 k-points) and 45 s (108 k-points) on 4 vCPUs.", "r²SCAN single point with band energies (12 atoms, 30 k-points, bands at 63 k-points): 11 s on 16 vCPUs (Intel Xeon).", "r²SCAN single point with band energies (12 atoms, 30 k-points, bands at 10 k-points): 7 s on 4 vCPUs (AMD EPYC).", "r²SCAN+SOC single point with band energies (12 atoms, 30 k-points, with a search for the band edges over many further k-points): 16 s on 16 vCPUs (AMD EPYC).", "Together these used 11 vCPU-minutes."]}}